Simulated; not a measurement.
{"formula": "Cu2HgSiSe2S2", "space_group": "Fmm2", "property": "point defect", "of": {"defect": "N on Se's site"}, "method": {"name": "HSE06 supercell at one k-point, with the atoms held where r²SCAN left them after a search in PBEsol, and corrected for its size", "program": "VASP 6.6.1, with our DFT code for the band gap and the permittivities, and pydefect 0.10.1 for the correction", "known_error": "Only two deep acceptors' levels were checked, which were 0.06 and 0.13 eV deeper than measured; it binds localised holes less deeply than our study in r²SCAN, by up to 2 eV in the widest gaps."}, "notes": ["Charges from +1 to −1 were calculated, in a supercell of 48 atoms whose images lie 10.3 Å apart. There, at one mean-value k-point, away from Γ, VASP relaxed nine defect structures with PBEsol, and then, with r²SCAN, the best at each charge that the defect held. A relaxation stops, often at its first step in the second functional, once it is predicted to gain under 4 meV more in the first or 8 meV in the second, and that gain is counted. One that runs out of steps may have up to 50 meV left. The size correction (after Kumagai and Oba) uses a static permittivity of 10.9 to 17.2 by axis, from our DFT code's perturbation theory with r²SCAN. That functional gives this crystal a direct gap of only 0.53 eV, so the permittivity is a rough one, from a coarse k-mesh that avoids the points of high symmetry.", "VASP then ran HSE06 on three of the defect's structures and on the perfect cell, with the atoms held. Those are the states that were stable in r²SCAN or might become so, and the hybrid hasn't tested any other charge. The valence-band top is the perfect cell's highest level, moved by r²SCAN's step from its k-point to the true top, and the gap of 1.3 eV is HSE06's by our DFT code. These values leave out spin–orbit coupling, which hardly changes the ground state's gap.", "Only the nearest neighbours are listed, so longer bonds may be left out.", "The remaining notes are on the crystal's structure and ground state.", "r²SCAN puts Cu's and Ag's filled d levels too high, so such a compound's gap is typically 0.6 to 1.1 eV too narrow, and can close."], "values": {"host_band_gap_eV": 1.32, "stable_charges": [0, -1], "further_charges_may_be_stable": true, "transition_levels": [{"charges": "0/-1", "above_valence_band_eV": 0.46, "below_conduction_band_eV": 0.85}]}, "structure": {"cell": {"a": 7.92, "b": 7.962, "c": 10.574}, "sites": [["Cu", "8b", 0.25, 0.25, 0], ["Hg", "4a", 0, 0, 0.2376], ["Si", "4a", 0, 0, 0.7272], ["Se", "8c", 0, 0.2195, 0.8681], ["S", "8d", 0.2167, 0, 0.6043]], "relaxed_in": "r²SCAN", "starting_structure": "a calculated one from the Open Quantum Materials Database"}, "ground_state": {"method": "r²SCAN", "program": "our DFT code", "energy_above_hull_meV_per_atom": 23, "magnetic_order": "none"}, "notes_on_the_results": {"notes": ["As the Fermi level rises through the gap, the defect's charge goes from 0 to −1. (0/−1) lies 0.46 eV above the valence-band top and 0.85 eV below the conduction-band bottom. No positive state was found to be stable in the gap (but no starting structure put a second hole into the first one's distortion).", "Counting from the valence-band top, the study from r²SCAN's energies, in the same gap, has (0/−1) at 0.44 eV. That study's energy at a charge of 0 isn't plain r²SCAN's, whose self-interaction tends to spread a carrier. The trapped hole's energy is taken from its orbital, as calculated in the same structure without that carrier.", "At a charge of −1, it has 1 Si at 1.69 Å, 2 Cu at 1.99 Å and 1 Hg at 2.23 Å, where Se had 1 Si at 2.30 Å, 2 Cu at 2.43 Å and 1 Hg at 2.63 Å, and lies 0.3 Å off the site. At a charge of 0, with one unpaired electron and 72% of the atoms' spin on two Cu and one N, it has 1 Si at 1.70 Å, 2 Cu at 1.92 Å and 1 Hg at 2.38 Å, where Se had 1 Si at 2.30 Å, 2 Cu at 2.43 Å and 1 Hg at 2.63 Å, and lies 0.4 Å off the site, and 2 Cu atoms have moved 0.9 Å towards the defect's site.", "With self-interaction taken out, the study in r²SCAN traps a hole 0.44 eV from the valence-band top, at a charge of 0. Methods can differ by half an eV or more on such a carrier, even on one structure."]}, "run_times": {"this_property": ["Our DFT code, r²SCAN single point (8 atoms, 4×4×4 k-mesh): 5 s on 4 vCPUs (AMD EPYC).", "Our DFT code, HSE06 single point with band energies (8 atoms, 5×5×5 k-mesh, bands at 2 k-points): 83 s on 16 vCPUs (AMD EPYC).", "Our DFT code, r²SCAN single point with band energies (8 atoms, 5×5×5 k-mesh, bands at 4 k-points): 11 s on 4 vCPUs (AMD EPYC).", "Our DFT code, r²SCAN DFPT permittivity and Born charges with their ground state (8 atoms, 4×4×4 k-mesh): 7.1 min on 4 vCPUs (AMD EPYC).", "Our DFT code, r²SCAN DFPT Γ-point phonons with their ground state (8 atoms, 4×4×4 k-mesh): 27 s on 16 vCPUs (AMD EPYC).", "pydefect, finite-size charge corrections, 12 runs: 2 to 4 s each on 4 vCPUs (AMD EPYC), summing to 28 s.", "Its runs, timed or not, include those on the perfect crystal, and the semilocal search for the defect's structures."]}}